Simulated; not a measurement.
{"material": "amorphous La₀.₆Ga₀.₄O₁.₅ on monolayer WS₂", "family": "amorphous insulators on monolayer channels", "design": {"channel": "WS2", "host": "La", "guest": "Ga", "share": 0.4, "nitrogen": 0}, "what": "one cell of amorphous La₀.₆Ga₀.₄O₁.₅", "formula": "Ga16La24O60", "method": "Quenched from the melt with the learned potential PET-MAD, which also gave the vibrations, and relaxed with its cell in r²SCAN (our DFT code). The gap with vibrations is from one snapshot, so its difference from the gap at rest is noisy. A gap is at Γ. It passes over one filled level for every 20 anions, and up to as many empty ones that are spread over fewer than ten atoms. The optical permittivity is from r²SCAN in VASP.", "check_against_measurements": {"summary": "This method failed its check, against 20 barriers for holes by photoemission on MoS₂ and WS₂ of one or more layers. A change of insulator was 1.31 eV off (root mean square), where 0.5 was allowed and predicting no change gives 1.28. The values were 1.0 eV off, and the worst, one each of TiO₂ and ZnO, 2.5 eV. Three changes of channel on silica were 0.95 eV off, against 0.57. Six conduction edges by internal photoemission were from 0.4 eV too low to 1.4 eV too high. These figures are from before hydrogen was tethered to the anions in the melt. The channel's gap, which the barrier for electrons subtracts, is unchecked, as are the density, the permittivity and the bonds.", "properties": {}}, "caveats": ["By our own rule, a cell is partly crystallised if its cations' strongest Bragg peak is over half a perfect crystal's. Glassy ones have 0.15 to 0.4 of it, and some lie between.", "The hybrid's gaps of these glasses can miss those of real films by about 2 eV either way. Silica's is 9.9 eV against a measured 8.9 (Afanas'ev and Stesmans, 2000)."], "quench_ps": 14.1, "partly_crystallised": false, "density_g_cm3": 5.426, "optical_permittivity_zz": 3.667, "gap_ev": {"r2scan": 3.617, "hse06": 4.644, "dielectric_dependent_pbe0": 5.582, "dielectric_dependent_pbe0_with_vibrations": 5.246}, "cations": {"Ga": {"anions_around": 4.125, "median_bond_angstrom": 1.865}, "La": {"anions_around": 6.208, "median_bond_angstrom": 2.466}}, "largest_force_left_ev_angstrom": 0.047, "structure_from_learned_potential": {"lattice_angstrom": [[11.876, 0.0, 0.0], [0.0, 11.876, 0.0], [0.0, 0.0, 11.876]], "sites_fractional": [["La", 0.0252, 0.5068, 0.7917], ["La", 0.8652, 0.4081, 0.0436], ["O", 0.0837, 0.6337, 0.2932], ["Ga", 0.884, 0.3516, 0.4008], ["Ga", 0.7136, 0.153, 0.0232], ["O", 0.0738, 0.052, 0.846], ["La", 0.2803, 0.0357, 0.8527], ["Ga", 0.3693, 0.8674, 0.6428], ["O", 0.6881, 0.4649, 0.9843], ["O", 0.0051, 0.1288, 0.1477], ["La", 0.561, 0.6907, 0.509], ["O", 0.7357, 0.4017, 0.3662], ["La", 0.1734, 0.7112, 0.1289], ["Ga", 0.2977, 0.9485, 0.0935], ["O", 0.8693, 0.5881, 0.6974], ["O", 0.0168, 0.8433, 0.6362], ["O", 0.8644, 0.369, 0.5583], ["La", 0.0175, 0.9784, 0.0148], ["O", 0.4402, 0.415, 0.9858], ["O", 0.3743, 0.7382, 0.5644], ["Ga", 0.0567, 0.19, 0.7768], ["La", 0.5766, 0.0155, 0.6071], ["La", 0.2267, 0.4404, 0.0184], ["O", 0.9928, 0.1417, 0.6427], ["O", 0.858, 0.1977, 0.3705], ["O", 0.8601, 0.5258, 0.203], ["O", 0.1145, 0.9055, 0.1877], ["O", 0.0192, 0.3819, 0.3393], ["La", 0.7397, 0.8805, 0.3742], ["O", 0.1453, 0.6051, 0.9243], ["La", 0.3843, 0.4402, 0.2903], ["O", 0.4498, 0.6068, 0.7672], ["Ga", 0.5552, 0.4997, 0.0513], ["O", 0.7882, 0.0108, 0.2291], ["Ga", 0.0136, 0.5058, 0.2467], ["La", 0.5192, 0.7141, 0.2001], ["La", 0.834, 0.8532, 0.7103], ["La", 0.1725, 0.1678, 0.2303], ["O", 0.341, 0.8156, 0.174], ["Ga", 0.7657, 0.5516, 0.3222], ["O", 0.7255, 0.7552, 0.8652], ["O", 0.1695, 0.8396, 0.4304], ["La", 0.036, 0.7035, 0.4842], ["La", 0.3458, 0.9179, 0.3633], ["Ga", 0.5777, 0.2513, 0.7953], ["La", 0.5383, 0.8247, 0.9238], ["O", 0.2994, 0.3059, 0.1634], ["O", 0.5424, 0.5049, 0.2034], ["O", 0.6169, 0.2114, 0.6481], ["O", 0.0546, 0.4482, 0.1066], ["O", 0.4979, 0.2955, 0.3667], ["O", 0.521, 0.8329, 0.368], ["O", 0.2877, 0.4195, 0.8075], ["O", 0.8697, 0.5875, 0.441], ["O", 0.015, 0.3205, 0.8462], ["O", 0.5579, 0.4037, 0.7688], ["O", 0.9583, 0.8168, 0.8742], ["La", 0.8166, 0.1685, 0.5836], ["Ga", 0.3227, 0.2853, 0.7289], ["O", 0.2086, 0.1841, 0.7217], ["O", 0.8825, 0.5767, 0.9261], ["La", 0.316, 0.5569, 0.6237], ["O", 0.3697, 0.3559, 0.6026], ["O", 0.7938, 0.0241, 0.9931], ["O", 0.5893, 0.1471, 0.1186], ["O", 0.7586, 0.0215, 0.6895], ["La", 0.129, 0.7675, 0.8054], ["La", 0.5528, 0.3759, 0.5408], ["O", 0.2225, 0.0937, 0.0376], ["O", 0.6241, 0.8521, 0.1078], ["O", 0.7935, 0.2387, 0.1346], ["O", 0.4811, 0.8966, 0.7469], ["O", 0.4415, 0.5315, 0.4625], ["O", 0.3408, 0.0532, 0.2168], ["O", 0.9358, 0.8686, 0.396], ["O", 0.1236, 0.0574, 0.3882], ["O", 0.2965, 0.5617, 0.1521], ["O", 0.4269, 0.2022, 0.8225], ["Ga", 0.8781, 0.1397, 0.2257], ["La", 0.6925, 0.5627, 0.8121], ["O", 0.6918, 0.8328, 0.5619], ["O", 0.6729, 0.0646, 0.4456], ["O", 0.3754, 0.9911, 0.5459], ["O", 0.1295, 0.611, 0.653], ["Ga", 0.7606, 0.9189, 0.1013], ["O", 0.6736, 0.6728, 0.3327], ["Ga", 0.8179, 0.5191, 0.5694], ["Ga", 0.0682, 0.9187, 0.3333], ["La", 0.6462, 0.2041, 0.2998], ["Ga", 0.8579, 0.7281, 0.9564], ["O", 0.2011, 0.8679, 0.9743], ["O", 0.6882, 0.228, 0.8947], ["O", 0.8707, 0.8098, 0.0871], ["O", 0.6657, 0.5371, 0.5967], ["Ga", 0.4356, 0.4719, 0.8404], ["O", 0.2375, 0.9004, 0.7152], ["O", 0.4181, 0.9796, 0.9895], ["La", 0.1228, 0.0044, 0.5806], ["La", 0.417, 0.1818, 0.0578], ["O", 0.5316, 0.6486, 0.0039]]}, "structure_after_r2scan": {"lattice_angstrom": [[12.057, 0.117, -0.086], [0.117, 11.564, -0.282], [-0.086, -0.282, 11.882]], "sites_fractional": [["La", 0.0252, 0.5101, 0.7915], ["La", 0.8855, 0.3895, 0.0403], ["O", 0.0933, 0.6275, 0.2926], ["Ga", 0.8947, 0.3499, 0.4072], ["Ga", 0.6991, 0.1487, 0.0344], ["O", 0.0666, 0.0529, 0.8456], ["La", 0.2687, 0.0549, 0.8539], ["Ga", 0.3735, 0.8744, 0.6376], ["O", 0.7028, 0.4211, 0.973], ["O", 0.0006, 0.1385, 0.1417], ["La", 0.5635, 0.6937, 0.4988], ["O", 0.7499, 0.4056, 0.369], ["La", 0.1723, 0.7076, 0.1249], ["Ga", 0.298, 0.9458, 0.0865], ["O", 0.8722, 0.6003, 0.7004], ["O", 0.0209, 0.8451, 0.6363], ["O", 0.8741, 0.377, 0.5637], ["La", 0.011, 0.9756, 0.0138], ["O", 0.4417, 0.399, 0.9852], ["O", 0.3784, 0.7389, 0.5573], ["Ga", 0.0431, 0.1931, 0.781], ["La", 0.5837, 0.0205, 0.6155], ["La", 0.2349, 0.4265, 0.0191], ["O", 0.9872, 0.1435, 0.6418], ["O", 0.8653, 0.1937, 0.3715], ["O", 0.8756, 0.5174, 0.2047], ["O", 0.1063, 0.905, 0.184], ["O", 0.0293, 0.3784, 0.3514], ["La", 0.7532, 0.8794, 0.3749], ["O", 0.1346, 0.607, 0.935], ["La", 0.3999, 0.446, 0.2851], ["O", 0.4003, 0.6505, 0.7969], ["Ga", 0.5736, 0.4642, 0.042], ["O", 0.791, 0.006, 0.2261], ["Ga", 0.0253, 0.4937, 0.2502], ["La", 0.5249, 0.7123, 0.1862], ["La", 0.8369, 0.8452, 0.7077], ["La", 0.1705, 0.1816, 0.2271], ["O", 0.3428, 0.8102, 0.1619], ["Ga", 0.7777, 0.5533, 0.3187], ["O", 0.7253, 0.749, 0.8617], ["O", 0.1714, 0.8435, 0.4265], ["La", 0.0448, 0.702, 0.4812], ["La", 0.3437, 0.9206, 0.359], ["Ga", 0.5516, 0.2669, 0.8069], ["La", 0.5218, 0.8085, 0.9037], ["O", 0.3105, 0.3076, 0.1715], ["O", 0.5588, 0.4985, 0.1913], ["O", 0.6213, 0.2248, 0.6701], ["O", 0.0709, 0.4175, 0.1173], ["O", 0.5039, 0.2994, 0.3712], ["O", 0.5123, 0.8228, 0.3548], ["O", 0.2869, 0.4406, 0.8147], ["O", 0.8684, 0.6031, 0.4472], ["O", 0.9901, 0.3241, 0.8562], ["O", 0.5364, 0.4253, 0.7757], ["O", 0.9604, 0.8066, 0.8699], ["La", 0.8134, 0.1741, 0.5865], ["Ga", 0.3097, 0.3014, 0.7297], ["O", 0.1902, 0.2054, 0.7297], ["O", 0.8813, 0.5653, 0.9301], ["La", 0.3176, 0.5653, 0.6303], ["O", 0.3573, 0.3598, 0.6008], ["O", 0.7879, 0.0242, 0.9915], ["O", 0.5906, 0.127, 0.1437], ["O", 0.7666, 0.0245, 0.6906], ["La", 0.1373, 0.7721, 0.8032], ["La", 0.5423, 0.3758, 0.5511], ["O", 0.2234, 0.115, 0.0342], ["O", 0.6234, 0.84, 0.0884], ["O", 0.7871, 0.2394, 0.1365], ["O", 0.4958, 0.8891, 0.7336], ["O", 0.4475, 0.5302, 0.4664], ["O", 0.3324, 0.0498, 0.2123], ["O", 0.9435, 0.8791, 0.3997], ["O", 0.1298, 0.0663, 0.3852], ["O", 0.3056, 0.5609, 0.1435], ["O", 0.4083, 0.2045, 0.8062], ["Ga", 0.8778, 0.1376, 0.2226], ["La", 0.704, 0.5485, 0.8187], ["O", 0.6951, 0.8346, 0.555], ["O", 0.6789, 0.0699, 0.4534], ["O", 0.3873, 0.9958, 0.543], ["O", 0.1318, 0.6115, 0.6521], ["Ga", 0.7544, 0.9146, 0.0935], ["O", 0.6819, 0.6768, 0.3211], ["Ga", 0.817, 0.5287, 0.5701], ["Ga", 0.0704, 0.9253, 0.331], ["La", 0.6562, 0.208, 0.3093], ["Ga", 0.8595, 0.724, 0.95], ["O", 0.1959, 0.8741, 0.9748], ["O", 0.5994, 0.1965, 0.9312], ["O", 0.8717, 0.81, 0.0817], ["O", 0.6666, 0.5387, 0.6032], ["Ga", 0.4314, 0.5114, 0.8664], ["O", 0.2438, 0.9076, 0.7113], ["O", 0.4108, 0.9723, 0.9795], ["La", 0.119, 0.0075, 0.5776], ["La", 0.4299, 0.1756, 0.0612], ["O", 0.543, 0.6043, 0.9653]]}, "run_times": ["r²SCAN and HSE06 on the channel in our DFT code, 2 runs (3 to 12 atoms): 22 to 28 s each on 16 vCPUs (AMD EPYC, Intel Xeon).", "melt, quench and vibrations of the glass with PET-MAD, 6 runs (100 atoms): 925 to 2,149 s each on 4 vCPUs (AMD EPYC, Intel Xeon).", "r²SCAN relaxation of the glass in our DFT code, 6 runs (100 atoms): 144 to 600 s each on 16 vCPUs (AMD EPYC).", "levels of the glass in our DFT code, once with HSE06 and twice with dielectric-dependent PBE0, 6 runs (100 atoms): 343 to 1,923 s each on 16 vCPUs (AMD EPYC, Intel Xeon).", "melt and quench of the film with PET-MAD, 16 runs (122 atoms): 1,922 to 2,741 s each on 4 vCPUs (AMD EPYC).", "relaxation of the sheet on the film with PET-MAD and D3, 16 runs (158 atoms): 393 to 560 s each on 4 vCPUs (AMD EPYC).", "r²SCAN+rVV10 relaxation of the stack in our DFT code, 16 runs (158 atoms): 78 to 249 s each on 16 vCPUs (AMD EPYC, Intel Xeon)."]}